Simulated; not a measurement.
{"formula": "K2NiF6", "space_group": "Fm-3m", "property": "spin–orbit splittings at the band edges", "method": {"name": "r²SCAN with spin–orbit coupling", "program": "dft", "known_error": "In our tests on 11 semiconductors with no atom heavier than tellurium, r²SCAN's split-off energies were typically 5% under the measured ones (in Carrier and Wei, arXiv:cond-mat/0403409), while its gaps are usually too narrow, and its spin splittings have had only one test against measurement (Sakano et al., arXiv:1205.3005)."}, "notes": ["The bands, and so the gap, were made self-consistent with spin–orbit coupling, with no atom moved.", "The crystal has an inversion, which with time reversal keeps every level twofold, so no band's spins are split.", "The remaining notes are on the crystal's structure and ground state.", "In a compound of low-spin Fe, Co or Ni without moments, the gap in r²SCAN+U can be too wide as well as too narrow."], "structure": {"cell": {"a": 8.041}, "sites": [["K", "8c", 0.25, 0.25, 0.25], ["Ni", "4a", 0, 0, 0], ["F", "24e", 0.221, 0, 0]], "relaxed_in": "r²SCAN+U (U = 2.4 eV on Ni)", "starting_structure": "a calculated one from the Materials Project"}, "values": {"r²SCAN_gap_without_the_coupling_eV": 2.53, "r²SCAN_gap_with_the_coupling_eV": 2.48, "valence_top_at": "X", "conduction_bottom_at": "X", "valence_spin_splitting_meV": 0, "valence_spin_splitting_coefficient_α_eV_Å": 0, "conduction_spin_splitting_meV": 0, "conduction_spin_splitting_coefficient_α_eV_Å": 0}, "ground_state": {"method": "r²SCAN+U", "program": "dft", "energy_above_hull_meV_per_atom": 0, "magnetic_order": "none"}, "notes_on_the_results": {"notes": ["Without the coupling, neither edge is a threefold level that lies clear of the other bands, so no split-off energy is given."]}, "run_times": {"this_property": ["r²SCAN single point, 2 runs (9 atoms): 6 s (4×4×4 k-mesh) and 7 s (7×7×7 k-mesh) on 4 vCPUs (AMD EPYC).", "r²SCAN single point with band energies, 2 runs (9 atoms, 4×4×4 k-mesh): 6 s (bands at 4 k-points) and 9 s (bands at 33 k-points) on 4 vCPUs (AMD EPYC).", "r²SCAN+SOC single point with band energies (9 atoms, 4×4×4 k-mesh, with a search for the band edges over many further k-points): 5 s on 16 vCPUs (AMD EPYC).", "Together these used 3.2 vCPU-minutes."]}}